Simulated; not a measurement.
{"formula": "La7NBr12", "space_group": "R-3", "property": "relaxed structure and formation energy", "method": {"name": "r²SCAN+rVV10", "program": "dft", "known_error": "On compounds with a large volume per atom in our tests, it missed measured formation enthalpies by 0.06 eV per atom and volumes by 1.7% on average. Its competing phases and elements may have used any of our builds. Put on one zero, their energies agreed within 0.13 meV per atom in nine of ten, but about one magnetic run in fifty ended in another state."}, "notes": ["A learned potential took the relaxation's first steps, and DFT finished it. No distortion of lower symmetry was looked for, except any that an order of spins or orbitals brings, so the crystal may be unstable against one.", "The hull is built from a list of measured and predicted phases of these elements, in the same method. Most of those were relaxed by a learned potential and then loosely by DFT, which in a few left the potential's cell as it was.", "The states at the Fermi level are averaged over about 0.1 eV.", "A label such as La1 counts that element's sites, in the structure's order.", "The formation energy is relative to double hcp La, N₂ molecules and solid Br₂.", "Our list of phases has no other structure of this formula, so none was compared.", "Without a U, r²SCAN+rVV10 can turn an insulating oxide or halide with moments into a metal.", "r²SCAN+rVV10 can give a metal moments that are too large, or that the real one lacks, and can choose the wrong order."], "caution": "Some of these results are doubtful; see the notes after them.", "values": {"formation_energy_eV_per_atom": -2.012, "energy_above_hull_meV_per_atom": 69, "cohesive_energy_eV_per_atom": 4.62, "band_gap_eV": 0.0, "states_at_fermi_level_per_eV_per_atom": 0.35, "unenhanced_sommerfeld_coefficient_mJ_per_K2_per_mol_of_atoms": 0.83, "density_g_per_cm3": 5.08, "volume_Å3_per_atom": 31.8, "magnetic_order": "ferromagnetic", "kind_of_order_is_decided_in_this_method": false, "net_moment_μB_per_formula_unit": 1.97, "dimensions_of_bonding": 3, "is_polar": false, "nearest_neighbours_Å": {"La–N": 2.59, "La–Br": 3.0}, "neighbours": {"La1": "6 Br at 3.02 Å [LaBr₆ octahedron, angles 85 to 95°]", "La2": "1 N at 2.59 Å, 5 Br at 3.00 to 3.15 Å and 4 La (2 at 3.62 and 2 at 3.72 Å) [LaNBr₅ octahedron, angles 81 to 99°]", "N": "6 La at 2.59 Å", "Br1": "3 La (1 at 3.00, 1 at 3.01 and 1 at 3.15 Å)", "Br2": "3 La (1 at 3.02, 1 at 3.04 and 1 at 3.05 Å)"}, "lowest_mixture_of_other_formulas": [{"formula": "La2Br5", "space_group": "P2_1/m", "share_of_atoms": 0.467, "formation_energy_eV_per_atom": -2.213, "structure_is_from": "the Materials Project"}, {"formula": "La2NBr3", "space_group": "I4_1/a", "share_of_atoms": 0.3, "formation_energy_eV_per_atom": -2.248, "structure_is_by_analogy": true}, {"formula": "LaBr", "space_group": "P6_3/mmc", "share_of_atoms": 0.233, "formation_energy_eV_per_atom": -1.605, "structure_is_by_analogy": true}], "energy_above_that_mixture_meV_per_atom": 69}, "structure": {"cell": {"a": 14.811, "c": 10.043}, "sites": [["La", "3a", 0, 0, 0], ["La", "18f", 0.0429, 0.1575, 0.3468], ["N", "3b", 0, 0, 0.5], ["Br", "18f", 0.0202, 0.5869, 0.1651], ["Br", "18f", 0.0529, 0.1944, 0.8434]], "relaxed_in": "r²SCAN+rVV10", "before_relaxation": {"source": "a calculated one from the Alexandria database", "space_group": "R-3", "cell": {"a": 15.126, "c": 10.234}, "sites": [["La", "3a", 0, 0, 0], ["La", "18f", 0.0421, 0.1574, 0.3534], ["N", "3b", 0, 0, 0.5], ["Br", "18f", 0.0217, 0.5853, 0.163], ["Br", "18f", 0.0502, 0.1857, 0.8372]]}}, "notes_on_the_results": {"notes": ["Through its 6 Br, La1 shares edges with 6 La. Through its 1 N and 5 Br, La2 shares edges with 6 La, and corners with 3 La (La–N/Br–La 174 to 180°).", "The magnetic order is undecided, since a rougher run with opposed spins, which are slight within the atomic spheres, ended near or below parallel spins and wasn't followed up."]}, "run_times": {"relaxation_and_ground_state": ["The learned potential PET-MAD, first guess at the structure, which DFT may not use (20 atoms): 15 s on 4 vCPUs (AMD EPYC).", "r²SCAN+rVV10 single point, 11 runs: from 16 s (20 atoms, 28 k-points, spin-polarised, light settings) to 63 s (20 atoms, 162 k-points, spin-polarised) on 16 vCPUs, summing to 4.9 min.", "r²SCAN+rVV10 single point (20 atoms, 28 k-points, light settings): 7 s on 4 vCPUs (AMD EPYC).", "r²SCAN+rVV10 relaxation, 2 runs (20 atoms, 4×4×4 k-mesh): 11 s (6 steps) and 53 s (spin-polarised, 7 steps) on 16 vCPUs.", "r²SCAN+rVV10 single point with band energies, 3 runs (20 atoms, 162 k-points, spin-polarised): from 65 s (bands at 84 k-points) to 1.8 min (bands at 41 k-points) on 16 vCPUs (Intel Xeon), summing to 4.2 min.", "Together these used 2.7 vCPU-hours."]}}